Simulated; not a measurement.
{"layers_of": "N", "formula": "N", "series": "Only the coverage changes.", "face": "γ-TiAl(110)", "about": "Part of a network of reactions for the thermal atomic layer deposition of TiAl on itself. The slab was cut from the crystal at rev-vdW-DF2's lattice (a = 2.808, c = 4.064 Å), and is 8.4 Å thick, with its lowest 57% of atoms held and Al outermost. Its indices are those of the usual four-atom cell, whose a is √2 times that one. In rev-vdW-DF2 it had the lowest surface energy, by only 1 to 3%, of 8 endings of 5 low-index faces that aren't polar, each in its smallest cell, at chemical potentials midway between those of the film's equilibria with its two neighbouring solids. In rev-vdW-DF2's tests of this slab with Cl, CO and an adatom, a finer k-mesh than the energies' moved an energy of adsorption by up to 0.02 eV (1.3%), a wider cell (where the site was the same) by 0.02 eV (1.4%), and more held layers by 0.09 eV (6.0%), where the percentages are of those energies' mean size. The film is taken to be this form of the crystal, though it may grow in another, or be amorphous. The clean slab has no moment in rev-vdW-DF2, but r²SCAN+rVV10 has a magnetic state that is 5 meV an atom lower, which isn't used.", "method": "Plane-wave PAW DFT in our DFT code. rev-vdW-DF2 made the structures and vibrations, from starts that learned potentials proposed, and r²SCAN+rVV10, optB88-vdW and RPBE are single points on those structures. optB88-vdW is close kin to rev-vdW-DF2, so their agreement shows little. RPBE has no dispersion, so it binds large fragments too weakly, to the slab and to each other. A star marks what is adsorbed. Energies are electronic, with no zero-point energy unless they say so. PET-MAD ran with D3 dispersion. The slab is Al48Ti36, with its lowest 48 atoms held, in a cell of 1.37 nm² by 22.5 Å, with a dipole correction. Its k-mesh is 2×2 shifted for structures and 3×3 for energies, which are extrapolated from a Gaussian smearing of 0.2 eV. Each energy had a search for lower electronic states. rev-vdW-DF2's also tested for a magnet, and the other methods have spin only where it found one. Each layer is the lowest that was found with every copy whole and touching the slab, and with no atom of the slab over about 1.8 Å from its site. It has to repeat with the cell, so an order that doesn't fit is missed. Copies may not come within bonding distance, of about 1.25 single bonds, except by metal, Si or B atoms, or as bare P. Nothing here tests a layer against breaking up, or against a compound of the film.", "known_errors": ["Against 9 binding energies of H, O and small molecules on Ru, Rh and Ir, derived from measurements, the mean absolute error was 0.33 eV (29% of the mean size) in rev-vdW-DF2, 0.49 (43%) in r²SCAN+rVV10, 0.33 (29%) in optB88-vdW and 0.29 (25%) in RPBE. In rev-vdW-DF2, all of them were too strong. RPBE's error is mostly that of NH₃ and two alkanes, which it binds too weakly or not at all. In rev-vdW-DF2, 7 differences between them of over 0.2 eV (0.61 on average) were 25% off, and 100% had the right sign. So rev-vdW-DF2 missed our pass mark (0.2 eV and 25%, with differences under 50% off and 85% right in sign). Trends between faces are barely tested. No measured case had a halogen, a precursor or a large ligand, or was on Mo or a compound.", "Against the 7 densest layers seen in vacuum on Ru and Rh, the mean absolute error was 0.10 of a layer (17% of the mean size) in rev-vdW-DF2, 0.14 (23%) in r²SCAN+rVV10, 0.10 (17%) in optB88-vdW and 0.08 (14%) in RPBE. Ours end where one more molecule binds by under 30 kT, partly at assumed temperatures, and Cl's and Br's were 56% and 31% too dense in rev-vdW-DF2, though slow sticking may limit the measured ones. Against 2 measured falls of binding with coverage on Ru, the mean absolute error was 0.18 eV (41% of the mean size) in rev-vdW-DF2, 0.15 (34%) in r²SCAN+rVV10, 0.18 (40%) in optB88-vdW and 0.07 (16%) in RPBE. So rev-vdW-DF2 met our pass mark (20% in the layers, and 0.2 eV and 50% in the falls). No measured case was of a large ligand, or on Mo or a compound.", "For 42 random fragments and faces, a search twice as long from another seed differed by 0.010 eV a copy on average over 216 counts (4% of their mean change with coverage), and 0.24 at worst, where no atom of the slab had moved by over 0.8 Å. Where one had, it was 0.037 eV a copy on average over 69 counts (11% of their mean change with coverage), and 0.23 at worst.", "In 54 random cases with no spin in the narrower cells, VASP's r²SCAN+rVV10 gave the changes in a copy's mean energy with coverage within 0.011 eV of this program's on average (2.4% of their mean size), and 0.05 eV at worst."], "search": "At each count the learned potential PET-MAD began 64 to 128 relaxations, of ordered and random arrangements and of changes to the lowest. Another learned potential also ranked the lowest, with short anneals. DFT relaxed up to 4 of each count, and a lower one may exist.", "reaction": "½ N2(g) → N*", "how_to_read": "A further copy's energy is the mean for those added since the row before. Structures have z from the clean slab's highest atom. Only the last listed copy vibrates, with everything else still, and it needn't be a typical one.", "clean_face_in_rev-vdW-DF2": {"sides_Å": [[12.19, 0.0], [-4.06, 11.23]], "repeats_of_its_smallest_cell": 12, "work_function_eV": 4.29, "highest_atoms_Å": "Ti 6.10 0.00 -1.32; Ti 2.03 0.00 -1.32; Ti 10.16 0.00 -1.32; Ti 6.09 2.81 -1.32; Ti 2.03 2.81 -1.32; Ti 10.16 2.81 -1.32; Ti 6.09 5.62 -1.32; Ti 2.03 5.62 -1.32; Ti -2.03 5.62 -1.32; Ti 6.09 8.43 -1.32; Ti 2.03 8.43 -1.32; Ti -2.03 8.42 -1.32; Al 8.13 1.40 0.00; Al 4.06 1.40 0.00; Al 0.00 1.40 0.00; Al 8.13 4.21 0.00; Al 4.06 4.21 0.00; Al 0.00 4.21 0.00; Al 8.13 7.02 0.00; Al 4.06 7.02 0.00; Al 0.00 7.02 0.00; Al 8.13 9.83 0.00; Al 4.06 9.83 0.00; Al 0.00 9.83 0.00"}, "layers": [{"copies": 1, "per_nm²": 0.7, "each_further_copy_eV": {"rev-vdW-DF2": -2.1, "r²SCAN+rVV10": -2.24, "optB88-vdW": -2.17, "RPBE": -1.52, "range": "0.72 eV, 36% of their mean size (0.14 eV without RPBE)", "signs": "agree"}, "in_rev-vdW-DF2": {"copies_by_their_bonds": {"N to 2 Al and 2 Ti": 1}, "bonds_to_the_slab_Å": {"N–Al": "1.96", "N–Ti": "1.95"}, "mean_bader_charge_e": -2.01, "work_function_eV": 4.24, "largest_move_of_a_slab_atom_Å": 0.13, "the_last_copy's_wavenumbers_cm-1": "432 465 524", "structure_Å": "N 2.03 9.83 -0.08"}}, {"copies": 3, "per_nm²": 2.2, "each_further_copy_eV": {"rev-vdW-DF2": -2.11, "r²SCAN+rVV10": -2.24, "optB88-vdW": -2.18, "RPBE": -1.53, "range": "0.71 eV, 35% of their mean size (0.13 eV without RPBE)", "signs": "agree"}, "mean_of_all_copies_eV": {"rev-vdW-DF2": -2.11, "r²SCAN+rVV10": -2.24, "optB88-vdW": -2.17, "RPBE": -1.53}, "in_rev-vdW-DF2": {"copies_by_their_bonds": {"N to 2 Al and 2 Ti": 3}, "bonds_to_the_slab_Å": {"N–Al": "1.93 to 1.94", "N–Ti": "1.96 to 1.97"}, "to_the_nearest_other_copy_Å": "2.99 to 4.90", "mean_bader_charge_e": -2.02, "work_function_eV": 4.15, "largest_move_of_a_slab_atom_Å": 0.25, "the_last_copy's_wavenumbers_cm-1": "412 460 554", "structure_Å": "N -2.02 7.11 -0.05; N 10.17 4.12 -0.05; N 6.09 1.40 -0.09"}}, {"copies": 6, "per_nm²": 4.4, "each_further_copy_eV": {"rev-vdW-DF2": -1.5, "r²SCAN+rVV10": -1.61, "optB88-vdW": -1.58, "RPBE": -0.97, "range": "0.64 eV, 45% of their mean size (0.11 eV without RPBE)", "signs": "agree"}, "mean_of_all_copies_eV": {"rev-vdW-DF2": -1.8, "r²SCAN+rVV10": -1.93, "optB88-vdW": -1.87, "RPBE": -1.25}, "in_rev-vdW-DF2": {"copies_by_their_bonds": {"N to 2 Al and 2 Ti": 5, "N to 2 Al and 1 Ti": 1}, "bonds_to_the_slab_Å": {"N–Al": "1.83 to 2.06", "N–Ti": "1.88 to 1.98"}, "to_the_nearest_other_copy_Å": "2.87 to 4.03", "work_function_eV": 4.11, "largest_move_of_a_slab_atom_Å": 0.5, "the_last_copy_is_bonded": "N to 2 Al and 2 Ti", "the_last_copy's_wavenumbers_cm-1": "439 474 618", "structure_Å": "N 2.01 9.86 -0.02; N -2.03 7.01 -0.06; N 2.01 6.99 -0.04; N 2.00 4.08 -0.06; N 4.64 11.31 0.56; N 6.06 1.55 -0.02"}}, {"copies": 9, "per_nm²": 6.6, "mean_of_all_copies_eV": {"rev-vdW-DF2": -1.75, "r²SCAN+rVV10": -1.83, "optB88-vdW": -1.86, "RPBE": -1.16}, "in_rev-vdW-DF2": {"copies_by_their_bonds": {"N to 2 Al and 2 Ti": 7, "N to 2 Al and 4 Ti": 1, "N to 2 Al and 1 Ti": 1}, "bonds_to_the_slab_Å": {"N–Al": "1.83 to 2.13", "N–Ti": "1.88 to 2.48"}, "to_the_nearest_other_copy_Å": "2.72 to 3.58", "copies_under_a_slab_atom": 6, "work_function_eV": 3.99, "largest_move_of_a_slab_atom_Å": 1.05, "the_last_copy_is_bonded": "N to 2 Al and 2 Ti", "the_last_copy's_wavenumbers_cm-1": "394 447 597", "structure_Å": "N -0.24 8.46 0.51; N 1.17 4.21 -0.73; N 2.00 6.89 0.15; N 1.77 1.44 -0.02; N -2.81 9.82 -0.71; N 1.99 10.09 0.20; N 4.29 1.33 -1.03; N 4.63 8.46 0.62; N 6.15 4.23 -0.07"}}, {"copies": 12, "per_nm²": 8.8, "mean_of_all_copies_eV": {"rev-vdW-DF2": -1.65, "r²SCAN+rVV10": -1.77, "optB88-vdW": -1.76, "RPBE": -1.1}, "in_rev-vdW-DF2": {"copies_by_their_bonds": {"N to 2 Al and 2 Ti": 5, "N to 2 Al and 1 Ti": 5, "N to 2 Al and 4 Ti": 1, "N to 3 Al and 2 Ti": 1}, "bonds_to_the_slab_Å": {"N–Al": "1.79 to 2.09", "N–Ti": "1.88 to 2.49"}, "to_the_nearest_other_copy_Å": "2.56 to 3.16", "copies_under_a_slab_atom": 4, "work_function_eV": 4.06, "largest_move_of_a_slab_atom_Å": 1.13, "the_last_copy_is_bonded": "N to 2 Al and 1 Ti", "the_last_copy's_wavenumbers_cm-1": "426 586 721", "structure_Å": "N 1.98 1.34 0.21; N -0.50 8.81 0.51; N 4.18 1.33 -1.10; N 2.12 10.21 0.10; N 8.94 0.53 0.32; N -0.75 5.65 0.66; N 4.73 8.56 0.59; N 2.01 7.18 0.05; N 2.05 4.27 0.00; N 5.95 4.42 0.02; N 8.78 3.72 -0.56; N -0.73 2.65 0.54"}}, {"copies": 15, "per_nm²": 11.0, "mean_of_all_copies_eV": {"rev-vdW-DF2": -1.71, "r²SCAN+rVV10": -1.82, "optB88-vdW": -1.83, "RPBE": -1.12}, "in_rev-vdW-DF2": {"copies_by_their_bonds": {"N to 2 Al and 2 Ti": 10, "N to 2 Al and 1 Ti": 4, "N to 2 Al and 4 Ti": 1}, "bonds_to_the_slab_Å": {"N–Al": "1.81 to 2.13", "N–Ti": "1.88 to 2.19"}, "to_the_nearest_other_copy_Å": "2.68 to 3.37", "copies_under_a_slab_atom": 8, "work_function_eV": 4.08, "largest_move_of_a_slab_atom_Å": 1.25, "the_last_copy_is_bonded": "N to 2 Al and 2 Ti", "the_last_copy's_wavenumbers_cm-1": "411 525 683"}}, {"copies": 16, "per_nm²": 11.7, "mean_of_all_copies_eV": {"rev-vdW-DF2": -1.73, "r²SCAN+rVV10": -1.84, "optB88-vdW": -1.84, "RPBE": -1.15}, "in_rev-vdW-DF2": {"copies_by_their_bonds": {"N to 2 Al and 2 Ti": 8, "N to 2 Al and 1 Ti": 3, "N to 2 Al and 4 Ti": 2, "N to 1 Al and 2 Ti": 1, "N to 3 Al and 2 Ti": 1, "N to 3 Al and 1 Ti": 1}, "bonds_to_the_slab_Å": {"N–Al": "1.82 to 2.14", "N–Ti": "1.88 to 2.39"}, "to_the_nearest_other_copy_Å": "2.59 to 3.26", "copies_under_a_slab_atom": 9, "work_function_eV": 4.16, "largest_move_of_a_slab_atom_Å": 1.44, "the_last_copy_is_bonded": "N to 2 Al and 2 Ti", "the_last_copy's_wavenumbers_cm-1": "344 445 603", "structure_Å": "N 9.22 8.21 0.60; N -0.83 4.06 -0.90; N 6.33 6.75 0.00; N -0.65 6.90 -0.89; N 6.31 3.73 -0.14; N 10.65 1.34 0.03; N 6.62 9.68 0.23; N 1.50 8.22 0.51; N -0.80 9.94 -0.86; N 8.22 0.05 1.23; N 1.80 4.92 0.14; N 3.47 2.66 0.64; N 2.15 7.09 -2.57; N 4.31 9.70 -0.94; N 1.41 0.14 0.74; N 1.09 11.68 0.37"}}, {"copies": 19, "per_nm²": 13.9, "mean_of_all_copies_eV": {"rev-vdW-DF2": -1.76, "r²SCAN+rVV10": -1.88, "optB88-vdW": -1.86, "RPBE": -1.15}, "in_rev-vdW-DF2": {"copies_by_their_bonds": {"N to 2 Al and 2 Ti": 7, "N to 2 Al and 1 Ti": 6, "N to 2 Al and 4 Ti": 3, "N to 3 Al and 2 Ti": 2, "N to 3 Al and 3 Ti": 1}, "bonds_to_the_slab_Å": {"N–Al": "1.79 to 2.23", "N–Ti": "1.88 to 2.38"}, "to_the_nearest_other_copy_Å": "2.53 to 3.02", "copies_under_a_slab_atom": 13, "work_function_eV": 4.09, "largest_move_of_a_slab_atom_Å": 1.54, "the_last_copy_is_bonded": "N to 2 Al and 1 Ti", "the_last_copy's_wavenumbers_cm-1": "465 515 599", "structure_Å": "N 4.11 6.85 -0.99; N 5.96 3.68 -0.01; N 1.44 5.59 0.52; N 6.38 6.55 0.07; N 1.22 2.38 0.39; N 2.02 4.15 -2.56; N 1.96 7.02 -2.55; N 1.49 8.75 0.30; N 8.69 4.64 -0.68; N 5.50 0.57 -0.07; N 6.34 9.44 0.14; N -0.76 4.13 -0.93; N -0.74 7.10 -0.91; N 7.94 1.79 -0.76; N 9.03 8.05 0.61; N -3.78 10.68 -0.91; N 4.14 11.02 1.30; N 10.61 1.33 0.03; N -1.11 10.96 0.45"}}, {"copies": 20, "per_nm²": 14.6, "mean_of_all_copies_eV": {"rev-vdW-DF2": -1.78, "r²SCAN+rVV10": -1.91, "optB88-vdW": -1.89, "RPBE": -1.17}, "in_rev-vdW-DF2": {"copies_by_their_bonds": {"N to 2 Al and 2 Ti": 9, "N to 2 Al and 1 Ti": 5, "N to 2 Al and 4 Ti": 4, "N to 3 Al and 2 Ti": 1, "N to 3 Al and 3 Ti": 1}, "bonds_to_the_slab_Å": {"N–Al": "1.78 to 2.41", "N–Ti": "1.89 to 2.38"}, "to_the_nearest_other_copy_Å": "2.51 to 2.95", "copies_under_a_slab_atom": 14, "work_function_eV": 3.92, "largest_move_of_a_slab_atom_Å": 1.61, "the_last_copy_is_bonded": "N to 2 Al and 4 Ti", "the_last_copy's_wavenumbers_cm-1": "416 494 619", "structure_Å": "N 4.16 6.90 -0.97; N 6.14 3.84 0.24; N 1.57 5.80 0.46; N 6.44 6.65 0.08; N 1.44 2.80 0.63; N 1.90 4.16 -2.58; N 2.03 7.07 -2.57; N 1.60 8.87 0.32; N 8.77 4.64 -0.66; N 5.49 0.69 -0.02; N 6.43 9.49 0.23; N -0.71 4.11 -0.91; N -0.65 7.03 -0.96; N 7.92 1.89 -0.76; N 9.20 7.90 0.62; N -3.44 11.00 0.33; N 4.11 11.07 1.29; N 10.58 1.47 0.25; N -0.84 9.88 -0.93; N 3.96 4.04 -0.97"}}], "denser_layers": "With 21 copies DFT's relaxations left no such layer: one of the slab's atoms left its site (2 starts). So the last row is where the search ended, and a real layer may saturate before or after it.", "whether_the_methods_agree_on_further_copies": {"margin_eV": 0.05, "on_each_member's_sign": {"agree": 3, "disagree": 0}, "on_each_pair's_order": {"agree": 2, "disagree": 0, "too_close_to_tell": 1}}, "doubts": ["Some of these results are doubtful; see the notes after them."], "notes_on_the_results": {"doubts": ["With 9, 12, 15, 16, 19, 20 in the cell, atoms of the slab move by up to 1.6 Å, which the listed structures don't show. So those energies include a lifting of atoms or a rebuilding of the face, which wasn't searched for itself. They can lie several eV a cell above the lowest, so no further copy's energy is listed between such a row and the next."]}, "run_times": ["a search for a fragment's layers with the learned potential PET-MAD (108 atoms): 4,782 s on 16 vCPUs (AMD EPYC).", "anneals by molecular dynamics, and relaxations with a learned potential, and not DFT, 10 runs (85 to 105 atoms): 88 to 102 s each on one shared H100.", "relaxations with a learned potential, and not DFT, 10 runs (85 to 105 atoms): 1 to 2 s each on one shared H100.", "rev-vdW-DF2 relaxation of a slab in our DFT code, 37 runs (84 to 105 atoms): 24 to 314 s each on 16 vCPUs (AMD EPYC).", "rev-vdW-DF2 single point on a slab in our DFT code, with a search for lower electronic states, 11 runs (84 to 104 atoms): 16 to 487 s each on 16 vCPUs (AMD EPYC).", "r²SCAN+rVV10 single point on a slab in our DFT code, with a search for lower electronic states, 10 runs (84 to 104 atoms): 80 to 311 s each on 16 vCPUs (AMD EPYC).", "optB88-vdW single point on a slab in our DFT code, with a search for lower electronic states, 10 runs (84 to 104 atoms): 35 to 84 s each on 16 vCPUs (AMD EPYC).", "RPBE single point on a slab in our DFT code, with a search for lower electronic states, 10 runs (84 to 104 atoms): 23 to 61 s each on 16 vCPUs (AMD EPYC).", "rev-vdW-DF2 force constants of an adsorbate by finite differences in our DFT code, 9 runs (85 to 104 atoms): 78 to 123 s each on 16 vCPUs (AMD EPYC)."]}